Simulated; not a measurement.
{"formula": "CrTiO3", "space_group": "P1", "property": "lattice thermal conductivity", "of": {"temperature_K": 600}, "method": {"name": "the phonons' Boltzmann equation with three-phonon, four-phonon and isotope scattering but none by spins, and wave-like tunnelling between branches, on forces from r²SCAN+U", "program": "The DFT code, phono3py 4.13 and FourPhonon 1.3, with our own scripts for the force constants", "known_error": "Our test against measurement left out runs that failed such a check."}, "notes": ["The crystal is taken as perfectly ordered, and any mixing of its elements on one kind of site, as in a solid solution, would usually lower the conductivity, and greatly if their masses differ widely.", "The forces are those of the antiferromagnetic state that was calculated, at 0 K. Heat that the spins carry is left out, and so is their scattering of phonons. That scattering would lower the lattice's part, above all where the spins are disordered. In our test at 300 K, MnF₂, MnO and MnTe, and NiO and Fe₂O₃ with a U, came out at 0.7 to 1.4 times their measured conductivities, but Cr₂O₃ at 3.4 times.", "An element's sites are numbered in the order in which the structure lists them.", "Wavevectors q are in the reciprocal axes of the conventional cell.", "The remaining notes are on the crystal's structure and ground state.", "The crystal's structure is within 0.1 Å of space group P-1.", "In our tests on oxides, the gap in r²SCAN with a U missed measured ones by 0.5 eV on average, and was about as often too wide as too narrow.", "r²SCAN+U can choose the wrong magnetic order, or give one to a crystal that really has none.", "With a U, an order of the d orbitals can distort a crystal far more than it really does."], "caution": "Some of these results are doubtful; see the notes after them.", "values": {"conductivity_W_per_m_K": null}, "structure": {"cell": {"a": 5.044, "b": 5.051, "c": 5.416, "alpha": 63.62, "beta": 63.24, "gamma": 60.21}, "sites": [["Cr", "1a", 0, 0, 0], ["Cr", "1a", 0.3109, 0.3073, 0.0706], ["Ti", "1a", 0.5062, 0.5144, 0.4756], ["Ti", "1a", 0.8122, 0.7907, 0.5949], ["O", "1a", 0.0923, 0.4006, 0.791], ["O", "1a", 0.2106, 0.92, 0.2779], ["O", "1a", 0.3939, 0.7096, 0.7894], ["O", "1a", 0.5988, 0.2077, 0.288], ["O", "1a", 0.7102, 0.1048, 0.7897], ["O", "1a", 0.9134, 0.6061, 0.2704]], "relaxed_in": "r²SCAN+U (U = 1 eV on Cr and 1.4 eV on Ti)", "starting_structure": "a calculated one from the Open Quantum Materials Database"}, "ground_state": {"method": "r²SCAN+U", "program": "dft", "energy_above_hull_meV_per_atom": 23, "magnetic_order": "antiferromagnetic"}, "notes_on_the_results": {"notes": ["The conductivity isn't settled, since the fitted force constants miss the cubic forces by 28.4%, where the limit is 25%. That is a failure of the fit, which in a magnet or a metal can come of the electrons changing their state as the atoms move.", "The solution itself came to 9.77 W/(m K), as a mean over directions. That and the figures below may be far off, and count as no values. The force constants were fitted to the forces in 142 randomly displaced supercells, with Born charges found by perturbation theory with PBEsol+U, on the crystal as relaxed in that, with a U of 2.8 eV on Cr and 4 eV on Ti.", "By direction, the solution came to 9.69 W/(m K) along a, 10.0 along b and 9.76 along c.", "The heat capacity is 3.72 MJ/(m³ K). In displacements as large as classical thermal motion's, the cubic forces are 21% of the harmonic ones. The strongest bonds set that figure, which says little of a loosely held atom. Over all the modes, most of which carry little heat, the phonons' widths are on average 1.8% of their frequencies. Four-phonon collisions make 5% of the scattering of those that carry the heat.", "Half of the heat is carried by phonons below 105 cm⁻¹, and nine tenths below 264, in a spectrum that reaches 700. Half is carried by free paths of over 25 nm, in modes that hold 0.97% of the heat capacity. Half is carried by phonons that are faster than 4.2 km/s, and half by those that live longer than 5.0 ps. These medians follow whichever modes still carry the heat, so more scattering can raise them.", "By frequency, in steps of 50 cm⁻¹ from zero, the shares of the heat are 13, 34, 24, 11, 6, 7 and 2%, with 3% above 350. By branch, counted from the lowest at each wavevector, the first 6 carry 29, 25, 27, 3, 2 and 2%, and the other 24 together 13%.", "These are the 8 modes with the largest shares of the heat on this mesh of 1,089 wavevectors, each with its number of equivalent wavevectors, its frequency, speed and lifetime, and their joint share: branch 3 at q = (0, 0, 1/9), ×2, 64 cm⁻¹, 7.8 km/s, 28 ps, 2.6%; branch 3 at q = (1/11, 0, 0), ×2, 61 cm⁻¹, 8.2 km/s, 25 ps, 2.3%; branch 3 at q = (0, 1/11, 0), ×2, 62 cm⁻¹, 8.5 km/s, 22 ps, 2.2%; branch 3 at q = (1/11, 1/11, 1/9), ×2, 65 cm⁻¹, 8.1 km/s, 20 ps, 1.9%; branch 2 at q = (1/11, 1/11, 0), ×2, 38 cm⁻¹, 4.5 km/s, 52 ps, 1.4%; branch 2 at q = (0, 1/11, 1/9), ×2, 40 cm⁻¹, 4.2 km/s, 52 ps, 1.3%; branch 1 at q = (1/11, 1/11, 0), ×2, 29 cm⁻¹, 4.0 km/s, 53 ps, 1.1%; branch 2 at q = (1/11, 1/11, 1/9), ×2, 37 cm⁻¹, 4.9 km/s, 31 ps, 1.1%. The modes nearest Γ also stand for the longer waves that the mesh misses, so their shares, and those of the lowest frequencies, depend on the mesh.", "It would be 6% higher without four-phonon scattering, the same with one isotope of each element, and the same by relaxation times, which treat every collision as resisting the flow. Tunnelling between modes gives 5% of it, or 0.51 W/(m K), which is left out of the shares of the heat above. Our own correction for the longest sound waves, which phono3py's mesh samples poorly, gives 12% of the conductivity. In grains of 100 nm, whose walls scatter every phonon, it is 7.05 W/(m K), or 72% as much. That includes 0.51 W/(m K) of tunnelling, which was calculated again with the walls' scattering added to the modes' widths. Of the heat in those grains, tunnelling aside, half is carried below 128 cm⁻¹ and nine tenths below 287, and the lowest three branches carry 73%. With tunnelling, the conductivity within such a grain is 6.93 W/(m K) along a, 7.28 along b and 7.00 along c. Tunnelling isn't calculated again for the mean values without four-phonon scattering and with one isotope of each element, but is held at 0.51 W/(m K).", "By the fitted force constants, the lowest optical mode at Γ is 226 cm⁻¹, with 74% of its kinetic energy on Ti (37% on Ti1 and 37% on Ti2) and 21% on Cr (12% on Cr2); and the lowest mode of the waves that double the cell, at q = (1/2, 1/2, 0), is 131 cm⁻¹, moving the atoms mostly along c, with 41% of its kinetic energy on Ti (24% on Ti1 and 17% on Ti2), 31% on Cr (16% on Cr1 and 15% on Cr2) and 28% on O. A mode can be low because its atoms are heavy, so these shares needn't show which atom is held most loosely.", "A separate calculation of its harmonic spectrum, by frozen waves, found no imaginary mode at its own wavevectors.", "The remaining notes are on the crystal's structure and ground state.", "The crystal's relaxation began in space group R-3 with 10 atoms in the primitive cell, and didn't keep that symmetry.", "The lowest calculated mixture of competing phases rests on the fitted energy of Cr, with which that metal's compounds are usually off by 0.1 eV for each of its atoms, and seldom by over 0.3. Alloys and other metal-rich compounds of Cr are left out in r²SCAN+U, and one of them might lower the mixture."]}, "run_times": {"this_property": ["Drawing of randomly displaced supercells: 4 s on 4 vCPUs (Intel Xeon).", "r²SCAN+U single point, 146 runs (spin-polarised): from 24 s (60 atoms, 2×2×2 k-mesh) to 7.2 min (100 atoms, 2×2×2 k-mesh) on 16 vCPUs, summing to 3.8 h.", "PBEsol+U single point, 4 runs (20 atoms, spin-polarised): from 12 s (24 k-points, light settings) to 43 s (60 k-points) on 4 vCPUs (AMD EPYC), summing to 1.8 min.", "PBEsol+U search for the lowest filling of the orbitals, 2 runs (20 atoms, 18 k-points, spin-polarised, light settings): 17 to 96 s each on 4 vCPUs (AMD EPYC).", "PBEsol+U relaxation, 2 runs (20 atoms, spin-polarised): 42 s (210 k-points, 2 steps) and 47 s (60 k-points, 9 steps) on 16 vCPUs (AMD EPYC).", "PBEsol+U single point with band energies, 3 runs (20 atoms, 210 k-points, spin-polarised): from 30 s (bands at 15 k-points) to 55 s (bands at 133 k-points) on 16 vCPUs (AMD EPYC), summing to 2.0 min.", "PBEsol+U DFPT permittivity and Born charges with their ground state (20 atoms, 80 k-points, further k-points of its own for the field's response, spin-polarised): 2.6 min on 16 vCPUs (AMD EPYC).", "phono3py and FourPhonon, phonon Boltzmann transport with three-phonon scattering and randomly sampled four-phonon processes, after a fit of force constants to given forces (10 atoms, 1,089 three-phonon q-points): 21 min on 16 vCPUs (AMD EPYC).", "Together these used 69 vCPU-hours."]}}